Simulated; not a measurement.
{"formula": "Mg5Au", "space_group": "Cmcm", "property": "Bader charges", "method": {"name": "r²SCAN, with Bader's analysis of the density", "program": "our DFT code", "known_error": "In our tests on over 100 crystals, our DFT code's and VASP's mean charges of an element differed by 0.01 e in the median, and by about 0.3 e at most, in perchlorates, where our DFT code's match a calculation with all the electrons."}, "notes": ["Sites are numbered by element in the order of the structure's list, and are given only where an element's atoms differ by 0.05 e or more.", "A Bader charge is not an oxidation state: in a salt it's usually smaller, and in an alloy it also counts how the atoms share the space.", "Our own script averages the atoms' charges, and gives any maximum of the density on a bond between two like atoms of a non-metal or metalloid to those atoms.", "Electrons between the atoms, as in an electride, count as an atom's unless the density has a maximum there.", "The values leave out spin–orbit coupling."], "caution": "The crystal's structure or ground state is in some doubt; see the notes after the results.", "values": {"mean_charges_e": {"Mg": 0.71, "Au": -3.53}, "charges_of_unlike_sites_e": {"Mg1": -0.99, "Mg2": 1.15, "Mg3": 0.65, "Mg4": 1.36}, "mean_basin_volumes_Å3": {"Mg": 15.9, "Au": 47.8}}, "structure": {"cell": {"a": 3.386, "b": 17.095, "c": 8.802}, "sites": [["Mg", "4a", 0, 0, 0], ["Mg", "4c", 0, 0.3846, 0.25], ["Mg", "4c", 0, 0.5775, 0.25], ["Mg", "8f", 0, 0.1809, 0.0424], ["Au", "4c", 0, 0.7532, 0.25]], "relaxed_in": "r²SCAN", "starting_structure": "a calculated one from the Alexandria database"}, "ground_state": {"method": "r²SCAN", "program": "our DFT code", "energy_above_hull_meV_per_atom": 62, "magnetic_order": "none"}, "notes_on_the_results": {"notes": ["The remaining notes are on the crystal's structure and ground state.", "The crystal's relaxation began in space group P2_1/m with 12 atoms in the primitive cell, and ended within 0.03 Å of the higher symmetry of space group Cmcm.", "Learned potentials relaxed some other structures of this formula and put them higher, and DFT didn't calculate them, so one may still be lower."]}, "run_times": {"this_property": ["Our DFT code, r²SCAN single point with Bader charges (12 atoms, 360 k-points): 20 s on 16 vCPUs (AMD EPYC)."]}}